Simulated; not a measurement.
{"formula": "K2Zn(CN)4", "space_group": "Fd-3m", "property": "relaxed structure and ground state", "method": {"name": "BLYP", "program": "dft", "in_general": "The crystal is relaxed with density functional theory in a plane-wave PAW code, using BLYP, a GGA functional, with spin. DFT starts from a learned potential's guess (PET-MAD or PET-OMat) where that lies near the starting structure, and from the starting structure too where the guess goes far. A few collinear magnetic orders are tried wherever a moment survives, and the relaxation keeps the starting symmetry unless such an order lowers it. All this is at 0 K, for perfectly ordered crystals, without zero-point energy, spin–orbit coupling, a Hubbard U or long-range dispersion forces."}, "values": {"volume_Å3_per_atom": 24.01, "density_g_per_cm3": 1.56, "formation_energy_eV_per_atom": -0.263, "band_gap_eV": 6.15, "least_direct_gap_eV": 6.22, "magnetic_order": "none"}, "structure": {"origin_choice": 2, "cell": {"a": 12.832}, "sites": [["K", "16c", 0, 0, 0], ["Zn", "8b", 0.375, 0.375, 0.375], ["C", "32e", 0.2834, 0.2834, 0.2834], ["N", "32e", 0.2309, 0.2309, 0.2309]], "relaxed_in": "BLYP", "starting_structure": "a calculated one from the Materials Project", "before_relaxation": {"space_group": "Fd-3m", "origin_choice": 2, "cell": {"a": 12.698}, "sites": [["K", "16c", 0, 0, 0], ["Zn", "8b", 0.375, 0.375, 0.375], ["C", "32e", 0.2835, 0.2835, 0.2835], ["N", "32e", 0.2301, 0.2301, 0.2301]]}}, "notes_on_the_results": {"notes": ["Relaxed K₂Zn(CN)₄: space group Fd-3m, 22 atoms in the primitive cell, 24.01 Å³ per atom, 1.56 g/cm³", "Neighbours: K has 6 N at 2.98 Å [KN₆ octahedron, angles 80 to 100°]. Zn has 4 C at 2.04 Å [ZnC₄ tetrahedron]. C has 1 N at 1.17 Å and 1 Zn at 2.04 Å (N–C–Zn 180°). N has 1 C at 1.17 Å and 3 K at 2.98 Å.", "Formation energy: −0.263 eV per atom, from bcc K (space group Im-3m), hcp Zn (space group P6_3/mmc), graphite (space group P6_3/mmc) and N₂ molecules.", "Magnetism: no moments survive from a start with parallel spins.", "Band gap (BLYP): 6.15 eV, indirect, from X to Γ. The least direct gap is 6.22 eV, at Γ."]}, "run_times": {"this_calculation": ["The learned potential PET-MAD, first guess at the structure, which DFT may not use (22 atoms): 9 s on 4 vCPUs (AMD EPYC).", "BLYP single point, 2 runs (22 atoms): 8 s (3×3×3 k-mesh, spin-polarised) and 16 s (4×4×4 k-mesh) on 4 vCPUs.", "BLYP relaxation (22 atoms, 3×3×3 k-mesh, 6 steps): 9 s on 4 vCPUs (AMD EPYC).", "BLYP single point with band energies, 2 runs (22 atoms, 16 k-points): 23 s (bands at 17 k-points) and 25 s (bands at 22 k-points) on 4 vCPUs (Intel Xeon).", "Together these used 6.0 vCPU-minutes."]}}